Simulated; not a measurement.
{"formula": "V5CP2", "space_group": "Pbam", "property": "orbital make-up of the electronic states", "method": {"name": "r²SCAN, with Löwdin's projections of the states", "program": "our DFT code", "known_error": "In our tests on 61 crystals, our DFT code and VASP agreed within 0.05 eV on a centre and 1 point on a share nine times in ten, but another choice of orbitals often changes a share by 10 to 60% of itself, and typically moves a centre by 0.1 eV, or by 0.3 for an early metal's d and 0.7 for a metal's p."}, "notes": ["Our DFT code projects the states on free atoms' orbitals, made orthogonal by Löwdin's method, and our own script averages over energy, so counts and shares are approximate.", "A shell's centre is the mean energy of the middle 80% of its filled states, over all its element's atoms, and its marks are the means around their 10% and 90% points. Its count includes its share of the bonds, so a formally empty shell has one too.", "Energies are from the Fermi level, and states are counted down to −17 eV. A shell may have gaps between its marks, so its centre is a mean and needn't be a level. Weight in a distant band can pull a mark far out, and the centre too.", "Densities of states are of both spins, and are converged to about 5%, except beside narrow peaks and in dips. Those at the Fermi level are averaged over about 0.1 eV, so beside a steep edge they take in its tail.", "The rest of the states lies in shells that aren't named, such as most elements' outer s, or in no orbital, as between the atoms. Most metals' empty p shells aren't projected on, so their neighbours' counts and shares take in part of that weight."], "structure": {"cell": {"a": 6.436, "b": 9.165, "c": 3.143}, "sites": [["V", "2a", 0, 0, 0], ["V", "4g", 0.1346, 0.3062, 0], ["V", "4h", 0.1914, 0.5641, 0.5], ["C", "2c", 0, 0.5, 0], ["P", "4h", 0.083, 0.8216, 0.5]], "relaxed_in": "r²SCAN", "starting_structure": "a calculated one from the Alexandria database"}, "values": {"filled_shells": {"V 3d": {"electrons_per_atom": 4.1, "centre_eV": -2.39, "lower_mark_eV": -6.1, "upper_mark_eV": -0.4}, "C 2p": {"electrons_per_atom": 3.3, "centre_eV": -4.5, "lower_mark_eV": -6.1, "upper_mark_eV": -3.2}, "P 3p": {"electrons_per_atom": 3.7, "centre_eV": -5.14, "lower_mark_eV": -6.9, "upper_mark_eV": -3.4}}, "states_at_the_fermi_level_per_eV_per_atom": 0.68, "mean_states_per_eV_per_atom_in_ranges_from_the_fermi_level": {"−1.5 to 0 eV": 0.71, "−0.3 to 0 eV": 0.68, "0 to 0.3 eV": 0.56, "0 to 1.5 eV": 0.88}, "shares_at_the_fermi_level_percent": {"V 3d": 92, "P 3p": 2, "C 2p": 2, "the rest": 5}, "states_at_the_fermi_level_per_eV_per_atom_of_its_element": {"V 3d": 1.0, "C 2p": 0.092, "P 3p": 0.054}}, "ground_state": {"method": "r²SCAN", "program": "our DFT code", "energy_above_hull_meV_per_atom": 11, "magnetic_order": "none"}, "notes_on_the_results": {"notes": ["Within 1.5 eV of the Fermi level the density of states, per eV and atom and averaged over about 0.1 eV, is highest (1.37) at +1.45 eV. Within 1.5 eV of the Fermi level it is lowest (0.50) at +0.30 eV."]}, "run_times": {"this_property": ["Our DFT code, r²SCAN single point with density of states (16 atoms, 264 k-points, 1,470-point k-mesh for the density of states): 41 s on 16 vCPUs (AMD EPYC)."]}}